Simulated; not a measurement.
{"formula": "Ag4Au3Ge", "space_group": "Immm", "property": "plasma frequency and Fermi velocity", "method": {"name": "r²SCAN", "program": "The DFT code and BoltzTraP2 26.3.1", "known_error": "In our tests on 28 metals, its plasma frequencies missed the measured ones by 13% in the median and were mostly too high, most of all in the magnets Fe and FeSn, at 1.7 and 2.6 times the measured."}, "notes": ["BoltzTraP2 interpolated the bands from 613 irreducible k-points. The sums over the Fermi surface are at 300 K, without spin–orbit coupling. The plasma frequency is Drude's, unscreened. All electrons are taken to have one mean free path λ, which isn't calculated. Correlations that make electrons heavier are left out."], "values": {"plasma_frequency_eV": 6.6, "rms_fermi_velocity_1e5_m_per_s": 9.96, "resistivity_times_mean_free_path_1e-16_ohm_m2": 11.7, "lowest_plasma_frequency_eV": 5.72, "highest_plasma_frequency_eV": 7.02, "resistivity_times_mean_free_path_along_best_axis_1e-16_ohm_m2": 10.5, "resistivity_times_mean_free_path_along_worst_axis_1e-16_ohm_m2": 14.8}, "structure": {"cell": {"a": 4.827, "b": 4.82, "c": 12.087}, "sites": [["Ag", "4i", 0, 0, 0.2491], ["Ag", "4j", 0.5, 0, 0.1236], ["Au", "2a", 0, 0, 0], ["Au", "4j", 0.5, 0, 0.3753], ["Ge", "2c", 0.5, 0.5, 0]], "relaxed_in": "r²SCAN", "starting_structure": "a calculated one from the Alexandria database"}, "ground_state": {"method": "r²SCAN", "program": "dft", "energy_above_hull_meV_per_atom": 115, "magnetic_order": "none"}, "notes_on_the_results": {"notes": ["The plasma frequency is 7.02 eV along a, 6.98 along b and 5.72 along c, with a root mean square of 6.60. On their own k-mesh, these sums have 0.30 states per eV and atom at the Fermi level.", "The resistivity times λ is 10.5 × 10⁻¹⁶ Ω m² along a, 10.6 along b and 14.8 along c, with a harmonic mean of 11.7."]}, "run_times": {"this_property": ["r²SCAN single point with band energies (8 atoms, 320 k-points, bands at 98 k-points): 18 s on 4 vCPUs (Intel Xeon).", "r²SCAN single point with band energies, 4 runs (8 atoms, 320 k-points): from 11 s (bands at 258 k-points) to 18 s (bands at 613 k-points) on 16 vCPUs (AMD EPYC), summing to 62 s.", "BoltzTraP2, band interpolation and Boltzmann transport, 3 runs (8 atoms, 5 bands): from 12 s (258 irreducible k-points) to 13 s (613 irreducible k-points) on 4 vCPUs (Intel Xeon), summing to 38 s.", "Together these used 20 vCPU-minutes."]}}